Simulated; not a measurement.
{"material": "amorphous SiO₂/largely crystalline HfO₂ with an oxide layer of 75% Na and 25% Li", "family": "dipole layers between amorphous silica and largely crystalline hafnia", "design": {"dopant": "Li", "codopant": "Na", "share": 75}, "added_cations_1e14_per_cm2": {"Li": 1.81, "Na": 5.44}, "method": "Learned potentials made this structure. NEP89 quenched the two films, and PET-MAD relaxed them, and then, with every mass set to 25 u, melted the middle of the stack at 5000 K, held it at 3200 K for 4.5 ps, cooled it to 1400 K in 9 ps and then to 100 K, and relaxed it. r²SCAN at 500 eV (PAW, Γ point, dipole correction) then relaxed it for up to 12 steps, towards 0.12 eV/Å. Atoms tagged 0 stayed where the potentials put them, and those tagged 2 moved as one body. The undoped stacks' and crystalline oxides' values were calculated beforehand in the DFT code, with the same PAW files. A threshold shift is the vacuum step of a blank, which is the same stack with a layer of HfO₂, less this stack's.", "check_against_measurements": "This method missed its check: for six elements, differences between mean shifts were 0.32 V off, where 0.25 was allowed and predicting no change gives 0.44. That supports a large change's direction, and not its size. The other quantities are unchecked. No measured shift was compared for Li. No measured shift was compared for Na.", "limits": "There is no silicon channel, gate metal or fixed charge, and the layer was put at the interface by hand. The potentials have no explicit long-range electrostatics. PET-MAD's energies favour large dipoles more than r²SCAN's do, so it probably exaggerates differences between layers. The slab's free faces can set its gap. The melt's height is fixed by an assumed volume for each oxide, which the added thickness mostly repeats.", "note": "This is one small glass. Its step scatters from glass to glass by 0.6 to 1.2 V, depending on the layer, so only the mean of many is a prediction. A state's shares are as the DFT code divides it among the atoms, and another division would give other shares.", "zero_of_the_shifts": "The blank only adds HfO₂ to HfO₂, which should shift nothing, yet its vacuum step lies 0.26 ± 0.05 V from that of the stack with no layer, for an unknown cause. So the zero of these shifts is unsure by about that much, and those from the blank were mostly more negative than the measured ones.", "threshold_shift_of_all_cells_V": {"mean": -1.454, "standard_error": 0.088, "cells": 125, "mean_from_the_stack_with_no_layer": -1.189}, "r2SCAN": {"vacuum_step_hafnia_less_silica_eV": -1.611, "slab_gap_eV": 3.253, "highest_filled_state_shares": {"O": 0.94, "Si": 0.02, "Hf": 0.0, "Na": 0.04, "Li": 0.0}, "lowest_empty_state_shares": {"O": 0.4, "Si": 0.0, "Hf": 0.6, "Na": 0.0, "Li": 0.0}, "threshold_shift_V": -0.285, "largest_force_left_eV_per_angstrom": 0.071, "dopants": {"Li": {"effective_coordination_number": 3.23, "oxygen_bond_angstrom": 1.99, "share_of_its_oxygens_on_Si": 0.86, "share_of_its_oxygens_on_Hf": 0.57}, "Na": {"effective_coordination_number": 3.16, "oxygen_bond_angstrom": 2.316, "share_of_its_oxygens_on_Si": 1.0, "share_of_its_oxygens_on_Hf": 0.08}}, "Si_O_Si_bridges": 40, "oxygens_on_one_Si": 16, "O_O_bonds": 0}, "structure_from_the_learned_potentials": {"cell_angstrom": [10.5, 10.5, 28.0], "elements": "O O O O Si Si O Si Si Si Si O O Si O O O O Si O O O Si O O O Si Si O Si Si Si Si O O O O Si O O O Si O Si O O O O Si O O O O O O Si Si O Si O O O O O Si O O O O Si O O Hf O O O O O O O O O O O O O O Hf O Hf O Hf O O Hf O O O O O Hf Hf O Hf O O O O O Hf O Hf Hf Hf O Hf O Hf O Hf O O O O O O Hf Hf Hf O Hf O O O Hf Hf Hf O O O O Hf Hf O Na O Na Na O O Li O Li Na Na Na", "tags": "111001101011111101001001001001000101011101111011100000110100111010100101112111121122211222112212121121212222222112221212121211122212112121121112111111111111", "positions_angstrom": [[0.522, 7.945, 14.431], [8.741, 3.957, 17.001], [9.663, 3.883, 14.587], [1.158, 9.436, 7.266], [10.282, 9.322, 8.072], [10.119, 7.402, 13.19], [3.908, 0.639, 14.19], [3.871, 9.848, 6.58], [9.838, 4.286, 12.994], [7.702, 5.45, 6.532], [4.018, 0.157, 9.566], [4.149, 6.581, 10.834], [0.722, 6.927, 9.647], [0.188, 9.318, 15.172], [0.891, 4.056, 17.954], [8.335, 4.43, 12.42], [6.388, 6.367, 6.332], [0.403, 3.259, 12.441], [8.786, 3.986, 8.925], [4.925, 8.612, 6.41], [10.278, 4.444, 9.461], [4.45, 1.598, 8.902], [5.206, 7.167, 7.093], [7.542, 10.219, 12.53], [5.641, 7.363, 8.658], [8.546, 9.056, 5.492], [3.165, 5.88, 11.969], [4.771, 2.083, 7.388], [7.656, 3.997, 5.797], [1.099, 5.364, 9.75], [1.164, 9.407, 5.654], [3.706, 4.853, 7.988], [9.131, 0.048, 5.895], [4.9, 4.837, 9.065], [3.899, 6.18, 7.053], [7.881, 3.437, 10.122], [9.299, 10.493, 7.525], [7.108, 4.194, 11.39], [2.125, 2.272, 15.351], [7.619, 5.532, 15.227], [9.624, 7.906, 7.612], [10.096, 7.905, 10.415], [0.736, 1.143, 17.789], [8.127, 9.48, 13.781], [5.275, 10.014, 10.301], [0.422, 7.996, 5.246], [2.762, 0.182, 10.552], [8.634, 7.447, 10.357], [5.416, 6.16, 9.842], [3.931, 3.467, 7.157], [6.352, 2.299, 7.256], [4.395, 0.877, 6.345], [0.125, 0.099, 5.188], [2.744, 9.601, 5.395], [6.587, 5.678, 10.824], [3.423, 5.97, 14.384], [9.46, 7.758, 5.976], [0.248, 8.162, 11.893], [7.792, 2.586, 6.602], [8.871, 6.288, 5.756], [10.361, 5.837, 13.028], [6.008, 3.23, 11.937], [8.603, 7.927, 13.498], [8.246, 1.367, 5.613], [2.833, 0.797, 15.286], [8.867, 2.793, 7.814], [1.902, 5.256, 11.175], [2.251, 5.004, 8.687], [7.91, 5.144, 8.137], [8.297, 4.103, 15.405], [3.472, 9.816, 8.168], [10.49, 9.355, 9.655], [2.098, 2.628, 17.378], [5.582, 9.582, 18.878], [1.419, 9.554, 22.809], [2.599, 7.869, 17.353], [4.786, 6.136, 15.188], [6.128, 4.335, 17.215], [7.35, 2.764, 15.332], [6.662, 6.056, 22.811], [3.373, 4.248, 17.22], [3.204, 0.67, 16.966], [1.734, 7.804, 20.992], [9.477, 9.559, 22.759], [9.473, 6.063, 22.766], [5.838, 0.929, 17.071], [8.576, 2.575, 19.11], [5.514, 0.806, 22.38], [4.264, 4.314, 20.799], [8.106, 6.06, 21.289], [9.601, 10.208, 14.361], [4.34, 7.944, 18.588], [4.264, 0.806, 20.794], [6.99, 4.308, 20.996], [6.31, 6.338, 16.512], [6.988, 0.808, 20.995], [5.533, 6.295, 18.522], [4.22, 6.066, 22.757], [8.409, 6.07, 19.206], [0.14, 6.365, 18.027], [5.518, 4.308, 22.383], [4.569, 0.829, 18.688], [6.988, 7.808, 20.998], [4.704, 4.423, 18.705], [1.737, 0.806, 20.992], [9.516, 0.808, 20.805], [9.476, 2.558, 22.76], [6.663, 9.558, 22.811], [1.734, 4.31, 20.986], [2.852, 9.556, 21.275], [4.221, 9.559, 22.748], [1.653, 9.681, 17.667], [6.886, 9.57, 17.134], [0.271, 0.806, 22.386], [9.515, 4.31, 20.806], [5.514, 7.807, 22.384], [10.338, 8.986, 16.724], [0.272, 4.307, 22.387], [7.86, 7.709, 17.178], [0.269, 7.805, 22.39], [0.272, 9.416, 19.077], [1.418, 6.053, 22.81], [5.354, 8.215, 16.8], [1.419, 2.56, 22.803], [8.367, 0.816, 17.123], [3.067, 9.693, 19.147], [7.092, 2.51, 17.449], [2.854, 6.058, 21.278], [8.104, 9.558, 21.288], [4.221, 2.559, 22.748], [9.584, 4.54, 18.692], [6.662, 2.558, 22.807], [5.689, 2.573, 18.995], [1.621, 10.124, 15.407], [8.106, 2.558, 21.286], [9.352, 7.848, 18.541], [2.853, 2.559, 21.273], [3.104, 2.4, 19.113], [8.215, 9.575, 19.052], [9.516, 7.805, 20.805], [3.088, 6.016, 19.121], [1.991, 5.881, 17.357], [9.544, 0.644, 18.726], [4.263, 7.806, 20.796], [6.655, 1.249, 11.021], [7.253, 9.666, 15.141], [7.002, 8.745, 10.828], [1.105, 1.51, 11.191], [2.166, 5.716, 15.358], [3.078, 7.058, 13.138], [1.722, 3.452, 13.84], [3.512, 4.76, 13.173], [8.337, 1.079, 15.19], [2.357, 8.538, 9.745], [5.347, 2.586, 13.912], [4.114, 9.858, 12.393]]}, "structure_after_r2SCAN": {"cell_angstrom": [10.5, 10.5, 28.0], "elements": "O O O O Si Si O Si Si Si Si O O Si O O O O Si O O O Si O O O Si Si O Si Si Si Si O O O O Si O O O Si O Si O O O O Si O O O O O O Si Si O Si O O O O O Si O O O O Si O O Hf O O O O O O O O O O O O O O Hf O Hf O Hf O O Hf O O O O O Hf Hf O Hf O O O O O Hf O Hf Hf Hf O Hf O Hf O Hf O O O O O O Hf Hf Hf O Hf O O O Hf Hf Hf O O O O Hf Hf O Na O Na Na O O Li O Li Na Na Na", "tags": "111001101011111101001001001001000101011101111011100000110100111010100101112111121122211222112212121121212222222112221212121211122212112121121112111111111111", "positions_angstrom": [[0.408, 8.241, 14.445], [8.524, 4.338, 17.027], [9.512, 4.13, 14.67], [1.158, 9.436, 7.266], [10.282, 9.322, 8.072], [10.009, 7.625, 13.228], [3.718, 0.888, 14.167], [3.871, 9.848, 6.58], [9.76, 4.477, 13.077], [7.702, 5.45, 6.532], [3.936, 0.187, 9.566], [4.146, 6.609, 10.845], [0.681, 6.942, 9.689], [0.04, 9.616, 15.167], [0.691, 4.424, 17.918], [8.271, 4.541, 12.457], [6.388, 6.367, 6.332], [0.338, 3.459, 12.532], [8.786, 3.986, 8.925], [4.925, 8.612, 6.41], [10.287, 4.444, 9.446], [4.45, 1.598, 8.902], [5.206, 7.167, 7.093], [7.424, 10.448, 12.497], [5.641, 7.363, 8.658], [8.546, 9.056, 5.492], [3.119, 5.996, 11.97], [4.771, 2.083, 7.388], [7.656, 3.997, 5.797], [1.094, 5.384, 9.747], [1.164, 9.407, 5.654], [3.706, 4.853, 7.988], [9.131, 0.048, 5.895], [4.888, 4.854, 9.078], [3.899, 6.18, 7.053], [7.898, 3.479, 10.155], [9.299, 10.493, 7.525], [7.089, 4.259, 11.391], [2.001, 2.604, 15.324], [7.456, 5.874, 15.224], [9.624, 7.906, 7.612], [10.058, 7.952, 10.432], [0.554, 1.522, 17.798], [8.006, 9.76, 13.775], [5.134, 10.02, 10.374], [0.422, 7.996, 5.246], [2.637, 0.287, 10.492], [8.584, 7.532, 10.394], [5.403, 6.185, 9.842], [3.931, 3.467, 7.157], [6.352, 2.299, 7.256], [4.395, 0.877, 6.345], [0.125, 0.099, 5.188], [2.744, 9.601, 5.395], [6.592, 5.733, 10.803], [3.277, 6.259, 14.383], [9.46, 7.758, 5.976], [0.182, 8.286, 11.904], [7.792, 2.586, 6.602], [8.871, 6.288, 5.756], [10.23, 6.05, 13.116], [5.951, 3.325, 11.914], [8.503, 8.201, 13.519], [8.246, 1.367, 5.613], [2.673, 1.114, 15.287], [8.867, 2.793, 7.814], [1.891, 5.301, 11.182], [2.251, 5.004, 8.687], [7.91, 5.144, 8.137], [8.122, 4.438, 15.414], [3.472, 9.816, 8.168], [10.486, 9.368, 9.649], [1.903, 3.001, 17.34], [5.388, 9.956, 18.877], [1.218, 9.942, 22.804], [2.414, 8.243, 17.361], [4.629, 6.508, 15.181], [5.924, 4.703, 17.219], [7.162, 3.11, 15.349], [6.46, 6.444, 22.806], [3.177, 4.624, 17.201], [3.03, 1.017, 16.961], [1.532, 8.192, 20.987], [9.275, 9.947, 22.754], [9.272, 6.451, 22.761], [5.652, 1.298, 17.073], [8.375, 2.952, 19.117], [5.312, 1.194, 22.375], [4.062, 4.702, 20.794], [7.904, 6.448, 21.284], [9.468, 10.502, 14.336], [4.155, 8.324, 18.572], [4.062, 1.195, 20.789], [6.788, 4.696, 20.991], [6.14, 6.693, 16.51], [6.787, 1.196, 20.99], [5.321, 6.664, 18.505], [4.018, 6.454, 22.752], [8.21, 6.45, 19.203], [-0.051, 6.733, 18.056], [5.316, 4.696, 22.378], [4.378, 1.202, 18.686], [6.786, 8.196, 20.993], [4.49, 4.783, 18.694], [1.535, 1.194, 20.987], [9.314, 1.196, 20.8], [9.274, 2.946, 22.755], [6.461, 9.946, 22.806], [1.533, 4.698, 20.981], [2.65, 9.944, 21.27], [4.019, 9.947, 22.744], [1.46, 10.053, 17.673], [6.698, 9.942, 17.123], [0.07, 1.194, 22.382], [9.314, 4.698, 20.802], [5.312, 8.195, 22.379], [10.162, 9.313, 16.718], [0.07, 4.695, 22.382], [7.669, 8.079, 17.18], [0.068, 8.193, 22.385], [0.068, 9.8, 19.071], [1.216, 6.441, 22.805], [5.172, 8.588, 16.795], [1.217, 2.948, 22.798], [8.191, 1.19, 17.116], [2.868, 10.079, 19.149], [6.899, 2.885, 17.461], [2.653, 6.446, 21.273], [7.902, 9.946, 21.283], [4.02, 2.947, 22.743], [9.401, 4.926, 18.688], [6.461, 2.946, 22.802], [5.495, 2.944, 19.003], [1.442, 10.466, 15.421], [7.904, 2.946, 21.281], [9.162, 8.22, 18.536], [2.651, 2.947, 21.268], [2.907, 2.788, 19.087], [8.02, 9.957, 19.042], [9.315, 8.193, 20.8], [2.882, 6.38, 19.117], [1.795, 6.258, 17.353], [9.355, 1.029, 18.719], [4.062, 8.194, 20.791], [6.485, 1.348, 10.936], [7.126, 9.991, 15.132], [6.939, 8.837, 10.894], [0.956, 1.619, 11.205], [2.011, 6.088, 15.358], [2.965, 7.251, 13.052], [1.824, 3.661, 13.677], [3.408, 4.957, 13.266], [8.223, 1.43, 15.198], [2.296, 8.595, 9.759], [5.313, 2.652, 13.887], [3.943, 9.988, 12.418]]}, "run_times": ["melt and quench of 2 cells with the learned potential PET-MAD, 64 runs (156 atoms): 2,071 to 7,393 s each on 4 vCPUs (AMD EPYC, Intel Xeon).", "r²SCAN relaxation, 126 runs (156 atoms): 105 to 1,042 s each on 16 vCPUs (AMD EPYC, Intel Xeon).", "HSE06 single point, 4 runs (156 atoms): 309 to 415 s each on 16 vCPUs (AMD EPYC)."]}